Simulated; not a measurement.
{"formula": "YPdF6", "space_group": "P-1", "property": "band gap and magnetic moments under pressure", "method": {"name": "r²SCAN, from cells of slightly less and more volume with the shape and atoms relaxed, at 0 K", "program": "dft", "known_error": "In our tests of r²SCAN on nine mostly stiff crystals without moments, the gap's dE/d ln V was on average 1.0 eV from the measured one and its dE/dP 7 meV per GPa, though a soft crystal's error per GPa can be many times that, and those tests say nothing of a magnet's slopes."}, "notes": ["The remaining notes are on the crystal's structure and ground state.", "r²SCAN can choose the wrong magnetic order, or give one to a crystal that really has none."], "caution": "Some of these results are doubtful; see the notes after them.", "structure": {"cell": {"a": 5.112, "b": 5.278, "c": 5.704, "alpha": 90.11, "beta": 115.66, "gamma": 117.79}, "sites": [["Y", "1a", 0, 0, 0], ["Pd", "1g", 0, 0.5, 0.5], ["F", "2i", 0.141, 0.4034, 0.2605], ["F", "2i", 0.1497, 0.2711, 0.7364], ["F", "2i", 0.4885, 0.8925, 0.7518]], "relaxed_in": "r²SCAN", "starting_structure": "a calculated one from the Alexandria database"}, "values": {"gap_slope_with_pressure_meV_per_GPa": 31.3, "gap_slope_with_log_volume_eV": -0.44, "least_direct_gap_slope_with_log_volume_eV": -0.38, "log_moment_slope_with_log_volume": -0.03, "hydrostatic_bulk_modulus_GPa": 14.2}, "ground_state": {"method": "r²SCAN", "program": "dft", "energy_above_hull_meV_per_atom": 108, "band_gap_eV": 1.02, "magnetic_order": "antiferromagnetic"}, "notes_on_the_results": {"notes": ["With 2% less and more volume (steps of 0.02 in ln V), and the shape and atoms relaxed, in the same magnetic order, the pressure changes by +0.32 and −0.24 GPa, which is a bulk modulus of 14.2 GPa. Each 1% of volume changes a by 0.84%, b by 0.36% and c by 0.18%, and the angles too.", "The r²SCAN gap changes by +10 meV when squeezed and by −8 meV when stretched, so dE/d ln V is −0.44 eV and dE/dP is 31.3 meV per GPa.", "The least direct gap changes by +8 meV when squeezed and by −7 meV when stretched, so its dE/d ln V is −0.38 eV and its dE/dP is 27.0 meV per GPa.", "The integral of the spin density's size, which is 0.13 μB per atom, changes by +0.05% when squeezed and by −0.08% when stretched, so d ln m/d ln V is −0.03.", "A slope of under 1 eV in the volume is within the method's error, so even its sign is unsure.", "The remaining notes are on the crystal's structure and ground state.", "The crystal's relaxation began in space group R-3 with 8 atoms in the primitive cell, and didn't keep that symmetry.", "Without a U, the gap in r²SCAN of a compound with moments on an open d shell can be several times too narrow."]}, "run_times": {"this_property": ["r²SCAN relaxation in a fixed cell, 11 runs (16 atoms, 168 k-points, spin-polarised): from 30 s (2 steps) to 80 s (6 steps) on 16 vCPUs (AMD EPYC), summing to 10 min.", "r²SCAN single point with band energies, 3 runs (16 atoms, 168 k-points, spin-polarised): from 25 s to 31 s (both of those: bands at 96 k-points) on 16 vCPUs (AMD EPYC), summing to 82 s.", "Together these used 3.1 vCPU-hours."]}}